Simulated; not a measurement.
{"formula": "K2UBr5", "space_group": "Pnma", "property": "effective masses", "method": {"name": "r²SCAN+U without spin–orbit coupling or phonons, as the bare bands' conductivity masses, averaged over each edge's carriers at 300 K", "program": "The DFT code and BoltzTraP2 26.3.1"}, "notes": ["A carrier's mass is the harmonic mean over directions.", "The distance to the next band is the least at one k-point, among the states within 0.1 eV of the edge.", "A density-of-states mass is that of one band with both spins which would hold as many carriers.", "The moments are held in their order, which a real crystal may have lost at 300 K. Another order, even of nearly the same energy, can halve or double a heavy mass.", "Values are capped at 50 mₑ. A heavier mass is only rough, and the interpolation's noise can make it far too light.", "These masses can depend strongly on the U, and with the same U two codes differed by a quarter in one of our tests. Real carriers in such a crystal may hop as small polarons, which are left out.", "In reality an actinide's 5f bands are much changed by spin–orbit coupling and by correlation, which are left out, so the figures for any edge that is made of them are only a rough guide.", "Coordinates of k are in the reciprocal axes of the conventional cell.", "The remaining notes are on the crystal's structure and ground state.", "The ground state's moments on uranium are the spins alone, without the orbital moments that spin–orbit coupling brings. The real moments on uranium, and their order, may be quite different, or they may vanish.", "In our tests on UO₂, CeO₂ and CeF₃, the gap in r²SCAN+U was about 1 to 3 eV too narrow (against the measured gaps in Chen and Kaltsoyannis, J. Phys. Chem. C 126, 11426, 2022; Lukens et al., Chemical Science, 2023; and Itoh et al., Journal of Luminescence, 2009).", "With spin–orbit coupling a gap in r²SCAN+U is usually too narrow, so it needn't be nearer the real one than the gap without.", "r²SCAN+U can choose the wrong magnetic order, or give one to a crystal that really has none."], "caution": "Some of these results are doubtful; see the notes after them.", "values": {"electron_mass_mₑ": 7.6, "electron_masses_by_direction_mₑ": {"along a": 5.6, "along b": 6.7, "along c": 16}, "electron_density_of_states_mass_mₑ": 4.4, "effective_density_of_conduction_states_at_300_K_per_cm3": 2.3e+20, "conduction_bottom_at": "near k = (0, 0, 0.27)", "distance_to_the_next_conduction_band_of_its_spin_eV": 0.0, "distance_to_the_conduction_bottom_of_the_other_spin_eV": 0.71, "hole_mass_mₑ": 35, "hole_masses_by_direction_mₑ": {"along b": 20, "along c": 31, "along a": "over 50"}, "hole_density_of_states_mass_mₑ": 16, "effective_density_of_valence_states_at_300_K_per_cm3": 1.6e+21, "valence_top_at": "near k = (0.11, 0.2, 0.47)", "distance_to_the_next_valence_band_of_its_spin_eV": 0.0, "distance_to_the_valence_top_of_the_other_spin_eV": 2.09}, "structure": {"cell": {"a": 13.426, "b": 9.245, "c": 8.486}, "sites": [["K", "8d", 0.1715, 0.0042, 0.0525], ["U", "4c", 0.0044, 0.25, 0.5749], ["Br", "4c", 0.006, 0.25, 0.9315], ["Br", "4c", 0.182, 0.25, 0.3681], ["Br", "4c", 0.2908, 0.25, 0.8333], ["Br", "8d", 0.0802, 0.5441, 0.6685]], "relaxed_in": "r²SCAN+U (U = 1 eV on uranium)", "starting_structure": "a calculated one from the Materials Project"}, "ground_state": {"method": "r²SCAN+U", "program": "dft", "energy_above_hull_meV_per_atom": 0, "magnetic_order": "ferromagnetic", "kind_of_order_is_decided_in_this_method": false}, "notes_on_the_results": {"notes": ["Holes, whose edge lies at a point near k = (0.11, 0.2, 0.47): 20.4 mₑ along b, 31.3 along c and 210 along a, with a harmonic mean of 35.0. Their density-of-states mass, that of one band with both spins which would hold as many carriers as all their valleys do, is 16.3 mₑ. Two bands of one spin meet at the edge. The other spin's edge lies about 2.09 eV lower.", "HSE06 puts the valence top near k = (0, 0.02, 0.28), so the holes' masses may differ from these.", "The interpolation failed our checks on a uniform k-mesh of 75 points, so these masses are from one of 150, with any finer points near the band edges.", "The remaining notes are on the crystal's structure and ground state.", "The magnetic order is undecided, since the lowest states are too close to rank with confidence.", "The ground state's band edges weren't searched for again with spin–orbit coupling, so its gap with that may be too wide."], "on_the_method": {"known_error": "We have no test on magnets or on bands as narrow as its electrons' and holes', whose masses depend strongly on the functional and the U, and whose real carriers often hop as small polarons."}}, "run_times": {"this_property": ["r²SCAN+U single point with band energies, 18 runs (32 atoms, 54 k-points, spin-polarised): from 1.7 min (bands at 2 k-points) to 14 min (bands at 160 k-points) on 16 vCPUs, summing to 1.8 h.", "BoltzTraP2, band interpolation and Boltzmann transport, 2 runs (32 atoms, 28 bands): 4 s (92 irreducible k-points) and 33 s (682 irreducible k-points) on 4 vCPUs.", "Together these used 29 vCPU-hours."]}}